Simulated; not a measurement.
{"series": "Ta adatoms on faces of Ni", "what_changes": "the face", "about": "These values are gathered from the members' own records, and the series may have further members that aren't given here. A pair of members is compared in the methods that have both. The methods disagree on it if two put it in opposite orders, each by more than any stated margin, and it's otherwise too close to tell if one is within that margin. Signs are counted likewise. A percentage is null where the mean size is within the margin. Agreement between methods doesn't show that they're right.", "quantities": [{"quantity": "barrier for hopping, in the easiest direction, in eV", "methods_and_checks": ["Plane-wave PAW in the DFT code. Sites and paths were searched on a learned potential that was corrected to each member's first method, and were converged in every semilocal one, while any hybrid's values are single points. A barrier for hopping is the highest saddle on the lowest route that was found from the adatom's lowest site to a copy of it, less that site's energy. On flat faces, mostly of metals, r²SCAN+rVV10's barriers have a median error of 26% against 87 measurements, which misses our mark of 20%."], "members": [{"member": "Ni(100)", "RPBE": 1.072, "r²SCAN+rVV10": 1.049}, {"member": "Ni(111)", "RPBE": 0.105, "r²SCAN+rVV10": 0.134}], "agreement": {"margin": 0.02, "r²SCAN+rVV10 against RPBE": {"on_each_member's_sign": {"agree": 2, "disagree": 0}, "on_each_pair's_order": {"agree": 1, "disagree": 0}, "mean_difference": 0.003, "mean_absolute_difference_as_percent_of_the_mean_size": 4.4, "mean_absolute_difference_in_changes_between_members_as_percent_of_their_mean_size": 5.4}}}, {"quantity": "adsorption energy, in eV", "methods_and_checks": ["Plane-wave PAW in the DFT code. Sites and paths were searched on a learned potential that was corrected to each member's first method, and were converged in every semilocal one, while any hybrid's values are single points. An adsorption energy is from the clean slab and the free atom, and is negative where the atom binds. Against 26 measured adsorption energies of metal atoms, nearly all on metals, r²SCAN+rVV10's median error is 26% (0.53 eV; always guessing the measured median gives 15%), and it binds too strongly in 21. That misses our mark of 10%."], "members": [{"member": "Ni(100)", "RPBE": -6.539, "r²SCAN+rVV10": -7.228}, {"member": "Ni(111)", "RPBE": -5.912, "r²SCAN+rVV10": -6.509}], "agreement": {"margin": 0.02, "r²SCAN+rVV10 against RPBE": {"on_each_member's_sign": {"agree": 2, "disagree": 0}, "on_each_pair's_order": {"agree": 1, "disagree": 0}, "mean_difference": -0.643, "mean_absolute_difference_as_percent_of_the_mean_size": 10.3, "mean_absolute_difference_in_changes_between_members_as_percent_of_their_mean_size": 14.7}}}]}